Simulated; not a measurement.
{"formula": "La2NbO5", "space_group": "I4/m", "property": "orbital make-up of the electronic states", "method": {"name": "r²SCAN, with Löwdin's projections of the states", "program": "our DFT code", "known_error": "In our tests on 61 crystals, our DFT code and VASP agreed within 0.05 eV on a centre and 1 point on a share nine times in ten, but another choice of orbitals often changes a share by 10 to 60% of itself, and typically moves a centre by 0.1 eV, or by 0.3 for an early metal's d and 0.7 for a metal's p."}, "notes": ["Our DFT code projects the states on free atoms' orbitals, made orthogonal by Löwdin's method, and our own script averages over energy, so counts and shares are approximate.", "A shell's centre is the mean energy of the middle 80% of its filled states, over all its element's atoms, and its marks are the means around their 10% and 90% points. Its count includes its share of the bonds, so a formally empty shell has one too.", "What a shell has below the lowest energy that is counted, as in the 2s bands of N, O and F, is left out, so its count can be short.", "Energies are from the valence-band top, and states are counted down to −12 eV. A shell may have gaps between its marks, so its centre is a mean and needn't be a level. Weight in a distant band can pull a mark far out, and the centre too.", "The shares of the highest filled and the lowest empty state are means over any states that are degenerate with them. Those within 0.3 eV can differ, since a flatter band nearby can outweigh that state.", "The rest of the states lies in shells that aren't named, such as most elements' outer s, or in no orbital, as between the atoms. Most metals' empty p shells aren't projected on, so their neighbours' counts and shares take in part of that weight.", "The d shell of La is wide enough to take in part of the neighbours' states, so its weight in the filled states can be too high.", "The f shell of La is empty in the free atom, so its count is mixed in from other states, and its weight in the filled states depends much on the projection.", "r²SCAN puts the empty f levels of La too low, so their share of the lowest empty states can be too high.", "The remaining notes are on the crystal's structure and ground state.", "The gap in r²SCAN is typically 20 to 30% too narrow, by our tests."], "values": {"filled_shells": {"La 5d": {"electrons_per_atom": 1.1, "centre_eV": -2.8, "lower_mark_eV": -4.3, "upper_mark_eV": -1.4}, "La 4f": {"electrons_per_atom": 0.2, "centre_eV": -1.75, "lower_mark_eV": -3.4, "upper_mark_eV": -1.0}, "Nb 4d": {"electrons_per_atom": 2.9, "centre_eV": -3.21, "lower_mark_eV": -4.4, "upper_mark_eV": -0.7}, "O 2p": {"electrons_per_atom": 4.8, "centre_eV": -2.37, "lower_mark_eV": -4.2, "upper_mark_eV": -1.1}}, "shares_within_0.3_eV_of_the_valence_band_top_percent": {"Nb 4d": 63, "O 2p": 9, "La 5d": 2, "La 4f": 1, "the rest": 25}, "shares_within_0.3_eV_of_the_conduction_band_bottom_percent": {"Nb 4d": 54, "O 2p": 17, "La 5d": 10, "La 4f": 4, "the rest": 16}, "shares_of_the_highest_filled_state_percent": {"Nb 4d": 63, "O 2p": 9, "La 5d": 2, "the rest": 27}, "shares_of_the_lowest_empty_state_percent": {"Nb 4d": 53, "O 2p": 15, "La 5d": 11, "La 4f": 4, "the rest": 17}}, "structure": {"cell": {"a": 8.995, "c": 6.176}, "sites": [["La", "8h", 0.1122, 0.3255, 0], ["Nb", "4e", 0, 0, 0.2749], ["O", "4d", 0, 0.5, 0.25], ["O", "16i", 0.0935, 0.8096, 0.227]], "relaxed_in": "r²SCAN", "starting_structure": "a calculated one from the Open Quantum Materials Database"}, "ground_state": {"method": "r²SCAN", "program": "our DFT code", "energy_above_hull_meV_per_atom": 96, "magnetic_order": "none"}, "run_times": {"this_property": ["Our DFT code, r²SCAN single point with density of states (16 atoms, 5×5×5 k-mesh, 11×11×11 k-mesh for the density of states): 27 s on 16 vCPUs (AMD EPYC)."]}}